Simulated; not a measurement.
{"formula": "Ti2Ni9Ru", "space_group": "P4/mmm", "property": "relaxed structure and formation energy", "method": {"name": "r²SCAN", "program": "dft", "known_error": "On magnetic metals in our tests, it missed measured formation enthalpies by 0.08 eV per atom and volumes by 2% on average. Its competing phases and elements may have used any of our builds. Put on one zero, their energies agreed within 0.13 meV per atom in nine of ten, but about one magnetic run in fifty ended in another state."}, "notes": ["A learned potential took the relaxation's first steps, and DFT finished it. No distortion of lower symmetry was looked for, except any that an order of spins or orbitals brings, so the crystal may be unstable against one.", "The hull is built from a list of measured and predicted phases of these elements, in the same method. Most of those were relaxed by a learned potential and then loosely by DFT, which in a few left the potential's cell as it was.", "In our tests the cohesive energies of 22 transition metals missed by 0.4 eV per atom on average, and a compound carries its elements' errors in proportion.", "The states at the Fermi level are averaged over about 0.1 eV.", "A label such as Ni1 counts that element's sites, in the structure's order.", "The formation energy is relative to ω-Ti (lower in r²SCAN than its usual form), ferromagnetic fcc Ni and hcp Ru.", "Our list of phases has no other structure of this formula, so none was compared.", "The calculation leaves out spin–orbit coupling, which is strong on Ru, and can change or remove the moments, and with them the order and any gap.", "r²SCAN can give a metal moments that are too large, or that the real one lacks, and can choose the wrong order."], "caution": "Some of these results are doubtful; see the notes after them.", "structure": {"cell": {"a": 3.577, "c": 10.762}, "sites": [["Ti", "2g", 0, 0, 0.3334], ["Ni", "1c", 0.5, 0.5, 0], ["Ni", "2e", 0, 0.5, 0.5], ["Ni", "2h", 0.5, 0.5, 0.3349], ["Ni", "4i", 0, 0.5, 0.1681], ["Ru", "1a", 0, 0, 0]], "relaxed_in": "r²SCAN", "before_relaxation": {"source": "a calculated one from the Alexandria database", "space_group": "P4/mmm", "cell": {"a": 3.611, "c": 10.861}, "sites": [["Ti", "2g", 0, 0, 0.3331], ["Ni", "1c", 0.5, 0.5, 0], ["Ni", "2e", 0, 0.5, 0.5], ["Ni", "2h", 0.5, 0.5, 0.3344], ["Ni", "4i", 0, 0.5, 0.1686], ["Ru", "1a", 0, 0, 0]]}}, "values": {"formation_energy_eV_per_atom": -0.236, "energy_above_hull_meV_per_atom": 75, "cohesive_energy_eV_per_atom": 5.03, "band_gap_eV": 0.0, "states_at_fermi_level_per_eV_per_atom": 0.38, "unenhanced_sommerfeld_coefficient_mJ_per_K2_per_mol_of_atoms": 0.91, "density_g_per_cm3": 8.74, "volume_Å3_per_atom": 11.48, "magnetic_order": "antiferromagnetic", "kind_of_order_is_decided_in_this_method": false, "net_moment_μB_per_formula_unit": 0.0, "dimensions_of_bonding": 3, "is_polar": false, "nearest_neighbours_Å": {"Ni–Ni": 2.52, "Ti–Ni": 2.52, "Ni–Ru": 2.53}, "neighbours": {"Ti": "12 Ni (4 at 2.52 and 8 at 2.53 Å) [cuboctahedron]", "Ni1": "4 Ru at 2.53 Å and 8 Ni at 2.54 Å [cuboctahedron]", "Ni2": "8 Ni (4 at 2.52 and 4 at 2.53 Å) and 4 Ti at 2.53 Å [cuboctahedron]", "Ni3": "8 Ni (4 at 2.52 and 4 at 2.53 Å) and 4 Ti at 2.53 Å [cuboctahedron]", "Ni4": "2 Ti at 2.52 Å, 8 Ni (6 at 2.53 and 2 at 2.54 Å) and 2 Ru at 2.54 Å [cuboctahedron]", "Ru": "12 Ni (4 at 2.53 and 8 at 2.54 Å) [cuboctahedron]"}, "shortest_distances_of_other_pairs_Å": {"Ti–Ti": 3.58, "Ru–Ru": 3.58, "Ti–Ru": 3.59}, "lowest_mixture_of_other_formulas": [{"formula": "TiNi3", "space_group": "P6_3/mmc", "share_of_atoms": 0.667, "formation_energy_eV_per_atom": -0.465, "structure_is_from": "the Materials Project"}, {"formula": "Ni", "share_of_atoms": 0.25}, {"formula": "Ru", "share_of_atoms": 0.083}], "energy_above_that_mixture_meV_per_atom": 75}, "notes_on_the_results": {"notes": ["The magnetic order is undecided, since the lowest states are too close to rank with confidence."]}, "run_times": {"relaxation_and_ground_state": ["The learned potential PET-OMat, first guess at the structure, which DFT may not use (12 atoms): 10 s on 4 vCPUs (AMD EPYC).", "r²SCAN single point, 8 runs (12 atoms): from 7 s (324 k-points, spin-polarised, light settings) to 55 s (392 k-points, spin-polarised, light settings) on 4 vCPUs, summing to 4.2 min.", "r²SCAN single point, 10 runs (spin-polarised): from 12 s (12 atoms, 600 k-points) to 68 s (24 atoms, 200 k-points, light settings) on 16 vCPUs, summing to 5.3 min.", "r²SCAN relaxation (12 atoms, 288 k-points, spin-polarised, 5 steps): 18 s on 16 vCPUs (Intel Xeon).", "r²SCAN single point with band energies (24 atoms, 392 k-points, bands at 100 k-points, spin-polarised): 77 s on 16 vCPUs (Intel Xeon).", "Together these used 2.1 vCPU-hours."]}}